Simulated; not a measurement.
{"step": "CH3CH* → CH2CH* + H*", "face": "NiAl(110)", "about": "Part of a network of reactions for the thermal atomic layer deposition of NiAl on itself. The slab was cut from the crystal at rev-vdW-DF2's lattice (a = 2.881 Å), and is 6.2 Å thick, with its lowest 50% of atoms held and Al and Ni outermost. In rev-vdW-DF2 it had the lowest surface energy of 8 endings of 5 low-index faces that aren't polar, each in its smallest cell, at chemical potentials midway between those of the film's equilibria with its two neighbouring solids. In rev-vdW-DF2's tests of this slab with Cl, CO and an adatom, a finer k-mesh than the energies' moved an energy of adsorption by up to 0.02 eV (1.2%), a wider cell (where the site was the same) by 0.01 eV (1.1%), and more held layers by 0.04 eV (2.9%), where the percentages are of those energies' mean size.", "method": "Plane-wave PAW DFT in our DFT code. rev-vdW-DF2 made the structures and vibrations, from starts that learned potentials proposed, and r²SCAN+rVV10, optB88-vdW and RPBE are single points on those structures. optB88-vdW is close kin to rev-vdW-DF2, so their agreement shows little, and RPBE has no dispersion, so it binds large fragments too weakly. A star marks what is adsorbed. Each fragment is alone in its cell on a clean face, where a film that grows is crowded and rough. Energies are electronic, with no zero-point energy unless they say so. The slab is Al32Ni32, with its lowest 32 atoms held, in a cell of 0.94 nm² by 22.5 Å, with a dipole correction. Its k-mesh is 2×2 shifted for structures and 3×3 for energies, which are extrapolated from a Gaussian smearing of 0.2 eV. Each energy had a search for lower electronic states. rev-vdW-DF2's also tested for a magnet, and the other methods have spin only where it found one. Wavenumbers are with the slab held still, so by the reduced mass the stretch of a bond to one of its atoms is too low, by up to about half where that atom is much the lighter. Reactants and products are each at their lowest found, and apart, from runs that aren't among those timed here. Atoms count as bonded within 1.22 times the sum of their covalent radii plus 0.1 Å, and hollows of different stacking aren't told apart.", "search": "The learned potential PET-MAD began 18 scans and 40 guesses with the bonds half made, and refined the lowest, which it also tried at 24 other places. Another learned potential climbed from 32 copies of the lowest tops. DFT tried 2 of the lowest paths, and a lower one may exist. Moves between sites and conformers are taken to be faster than the step. One calculator jumped between all these structures, which is the likely cause of any warning on its trajectory's energy.", "known_errors": ["Against 15 barriers of small molecules on Ru, Rh, Ir and NiAl, derived from measurements (three are those of functionals that match molecular beams, one of them RPBE), the mean absolute error was 0.41 eV (46% of the mean size) in rev-vdW-DF2, 0.50 (55%) in r²SCAN+rVV10, 0.35 (39%) in optB88-vdW and 0.16 (18%) in RPBE. On average rev-vdW-DF2 put the 7 from the gas 0.56 eV (77%) too low, the 5 splittings on the surface 0.29 eV (31%) too low and the 3 recombinations 0.28 eV (22%) too high. In rev-vdW-DF2, 29 differences between them of over 0.2 eV (0.87 on average) were 58% off, and 86% had the right sign. So rev-vdW-DF2 missed our pass mark (0.2 eV and 25%, with differences under 50% off and 85% right in sign). RPBE met it. Trends between faces are barely tested. No measured case had a halogen, a precursor or a large ligand, or was on Mo or a silicide.", "A random 162 steps were searched again on PET-MAD alone, about three times as hard and from another seed. In rev-vdW-DF2 its top was over 0.1 eV lower (about 14% of a typical barrier) in 24, and that much higher in 11. Only 10 of the lower ones were converged saddles that lead to the products, and those were at most 0.5 eV lower.", "As a test of the program alone, VASP made r²SCAN+rVV10 single points on the same structures for 1099 steps of smaller fragments without spin. Its barriers differed from our DFT code's by a mean 0.004 eV (0.6% of their mean size), and by at most 0.03."], "outcome": "The top is a saddle that was converged on DFT's forces, with a negative curvature along its mode. DFT relaxations from its two sides gave the structures before and after it. Those could stop at 0.05 eV/Å, so either may be a shelf and no true minimum.", "top_above_the_reactants_eV": {"rev-vdW-DF2": 0.6, "r²SCAN+rVV10": 0.52, "optB88-vdW": 0.66, "RPBE": 0.76, "range": "0.24 eV, 38% of their mean size (0.14 eV without RPBE)"}, "reaction_energy_eV": {"rev-vdW-DF2": -0.08, "r²SCAN+rVV10": -0.21, "optB88-vdW": -0.02, "RPBE": 0.11, "range": "0.32 eV, 305% of their mean size (0.19 eV without RPBE)", "signs": "differ, but only by RPBE's"}, "rates": {"about": "By transition-state theory, at kT/h over the highest in free energy of the top and the two sides, with no tunnelling, diffusion or count of equivalent paths. Where two fragments meet, a constant is per site, and is to be multiplied by both coverages. The adsorbate's atoms vibrate harmonically on a rigid slab, with imaginary modes and those under 50 cm⁻¹ raised to that, which understates the entropy of what is loosely bound.", "°C": [200, 300, 400], "forward": {"rev-vdW-DF2_zero_point_change_to_the_top_eV": -0.13, "rev-vdW-DF2_prefactor_over_the_top_at_300_°C_per_s": "2.7e+12", "log10_rate_constant_per_s": {"rev-vdW-DF2": [7.4, 8.3, 8.9], "r²SCAN+rVV10": [8.2, 8.9, 9.5], "optB88-vdW": [6.7, 7.7, 8.4], "RPBE": [5.7, 6.9, 7.7], "range": [2.5, 2.0, 1.8], "range_without_RPBE": [1.5, 1.2, 1.1]}}, "backward": {"rev-vdW-DF2_zero_point_change_to_the_top_eV": -0.01, "rev-vdW-DF2_prefactor_over_the_top_at_300_°C_per_s": "9.0e+12", "log10_rate_constant_per_s": {"rev-vdW-DF2": [5.8, 7.1, 8.0], "r²SCAN+rVV10": [5.1, 6.5, 7.5], "optB88-vdW": [5.7, 7.0, 7.9], "RPBE": [6.0, 7.3, 8.2], "range": [0.9, 0.8, 0.7], "range_without_RPBE": [0.7, 0.6, 0.5]}}}, "in_rev-vdW-DF2": {"apart": {"CH3CH*": "C to 1 Al and 2 Ni; H to 1 Ni", "CH2CH*": "C to 1 Al and 2 Ni; C to 1 Ni", "H*": "H to 1 Al and 2 Ni"}, "along_the_path": {"before": {"eV_against_the_top_on_the_structures_mesh": -0.61, "parting_C3–H5_Å": 1.1, "bonded": "C to 1 Al and 2 Ni; H to 1 Ni"}, "top": {"eV_against_the_top_on_the_structures_mesh": 0.0, "parting_C3–H5_Å": 1.56, "bonded": "C to 1 Al and 2 Ni; C to 1 Ni; H to 1 Ni"}, "after": {"eV_against_the_top_on_the_structures_mesh": -0.51, "parting_C3–H5_Å": 2.49, "bonded": "C to 1 Al and 2 Ni; H to 1 Ni; C to 1 Ni; H to 1 Al and 2 Ni"}}, "at_the_top": {"bonds_to_the_slab_Å": {"C1–Al(s)": [1.97], "C1–Ni(s)": [2.1, 2.24], "C3–Ni(s)": [2.12], "H5–Ni(s)": [1.56]}, "own_bonds_Å": {"C1–H2": 1.13, "C1–C3": 1.44, "C3–H4": 1.1, "C3–H6": 1.1}, "bader_charge_e": -0.99, "bader_charges_e": {"C1": -0.84, "H2": 0.0, "C3": -0.1, "H4": 0.04, "H5": -0.14, "H6": 0.04}, "work_function_eV": {"clean": 4.89, "with_it": 4.39}, "d_band_centre_of_the_bonded_atoms_when_clean_eV": -1.53, "largest_move_of_a_slab_atom_Å": 0.26, "wavenumbers_cm-1": "914i 128 219 262 361 428 463 742 906 1002 1082 1159 1218 1429 1668 2613 2964 3035", "structure_Å": "C1 0.00 0.00 1.36; H2 0.99 0.44 1.68; C3 -0.31 -1.20 2.11; H4 -1.34 -1.32 2.47; H5 -0.36 -2.53 1.31; H6 0.44 -1.57 2.83; Al(s) -1.20 0.92 0.09; Ni(s) -0.16 -1.64 0.05; Ni(s) 1.50 0.78 -0.11"}}, "run_times": ["a search for a fragment's poses with the learned potential PET-MAD (70 atoms): 150 s on 16 vCPUs (AMD EPYC).", "a search for a step's saddles with the learned potential PET-MAD (70 atoms): 375 s on 16 vCPUs (AMD EPYC).", "rev-vdW-DF2 search for a saddle and its ends in our DFT code, with the learned potential PET-MAD choosing the steps (70 atoms): 547 s on 16 vCPUs (AMD EPYC).", "rev-vdW-DF2 relaxation of a slab in our DFT code (64 atoms): 23 s on 16 vCPUs (AMD EPYC).", "rev-vdW-DF2 single point on a slab in our DFT code, with a search for lower electronic states, 3 runs (64 to 70 atoms): 11 to 207 s each on 16 vCPUs (AMD EPYC).", "r²SCAN+rVV10 single point on a slab in our DFT code, with a search for lower electronic states, 2 runs (64 to 70 atoms): 71 to 108 s each on 16 vCPUs (AMD EPYC).", "optB88-vdW single point on a slab in our DFT code, with a search for lower electronic states, 2 runs (64 to 70 atoms): 18 to 33 s each on 16 vCPUs (AMD EPYC).", "RPBE single point on a slab in our DFT code, with a search for lower electronic states, 2 runs (64 to 70 atoms): 17 to 31 s each on 16 vCPUs (AMD EPYC).", "searches for saddles and their ends with a learned potential, and not DFT (70 atoms): 14 s on one shared H100.", "rev-vdW-DF2 force constants of an adsorbate by finite differences in our DFT code (70 atoms): 381 s on 16 vCPUs (AMD EPYC)."]}